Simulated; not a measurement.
{"material": "perovskite SrTiO₃, as a (110) film clamped to the lattice of SrMoO₃", "wanted": "its permittivity, soft modes and gap, as a capacitor's dielectric", "series": ["perovskite SrTiO₃, as a (hkl) film clamped to the lattice of SrMoO₃: the film's plane changes", "perovskite SrTiO₃, as a (110) film clamped to the lattice of an electrode: the electrode changes"], "method": "Plane-wave PAW DFT in VASP 6.6.1 (a patched build, r10), at 0 K and without spin, in a neutral periodic cell, Sr₄Ti₄O₁₂. It has a cutoff of 600 eV, mostly the GW potentials, a correction for Pulay stress, and 16 k-points, moved a quarter of a step off Γ. The learned potential PET-MAD searched for distortions from 34 shaken starts, in 2 orientations, and PBEsol relaxed its lowest 3 minima and went on from the lowest. Each functional relaxed the atoms and the lattice itself, and went on downhill wherever a vibration at Γ was unstable, alone or with a strain, whose stiffness was taken from the learned potential. So only distortions with this cell's period were tried. PBEsol then relaxed the cell again from the forms into which a field of 1 MV/cm, in any functional, had switched it while storing under a quarter of its work. None ended in another form of this phase that was clearly lower. The film is a bulk cell with no surfaces, which can stretch and shear out of its plane. Its strain is counted from the stress-free cell's lattice in the same functional, made cubic at its own volume, and is positive in tension. The electrode gives only its lattice, which is relaxed in that functional without spin. The misfit is between the two crystals' lattices, each averaged to its ideal phase's symmetry. Force constants are by central differences: along all 57 directions in PBEsol, and along the soft and polar ones (12 in r²SCAN+rVV10 and 18 in the LDA) in the others, with PBEsol's between the rest. Optical permittivities and Born charges are by perturbation theory, which VASP doesn't have for meta-GGAs. So each permittivity that is labelled r²SCAN+rVV10 has that functional's structure and forces, but PBEsol's optical part and Born charges on that structure. For fields of 1 MV/cm, the atoms are relaxed at fixed strain under the field's forces on their zero-field Born charges, with the symmetry that the field leaves. Gaps are on a finer mesh through Γ. A hybrid's is for the r²SCAN+rVV10 structure, as PBEsol's gap there plus the hybrid's change from it on a coarse mesh. The dielectric-dependent hybrid is PBE0 with its share of exact exchange set to 1 over PBEsol's mean optical permittivity there.", "definitions": "Permittivities are relative and at fixed strain, for one domain with classical ions at 0 K, and have no part from moving walls, hopping defects or carriers. a, b and c are the conventional axes of the ideal perovskite structure, as this cell deforms them. Where it shears them, values along a, b and c are along the three perpendicular directions that lie nearest to them. A mean is a third of the trace. A numerical range is for every force constant being 0.1 eV/Å² stiffer or softer, and a permittivity is given as over a value where a direction that carries a dipole is too flat to resolve. The permittivity between two fields is the change in electric displacement over the change in field, each applied to the relaxed cell. An axis's soft mode is the lowest transverse vibration that gives at least a tenth of the ions' permittivity along it, or else the one that gives most. Where several give about a tenth, a slight change in the forces can change which that is. Even with no strain, a film's plane can split equal vibrations, and so their share. A negative frequency is an imaginary one. A polar distortion is one that allows a polarisation which the ions on their ideal sites wouldn't, and may be only a dopant's off-centring. Shifts are from the nearest ideal sites, less the anions' mean shift. Their polarisation has no part from the electrons, and includes that of the atoms that move around a dopant or vacancy, which isn't ferroelectricity. Space groups hold within 0.012 Å, and coordinations are Hoppe's effective ones. A cell's framework is the bonds of the cations on Ti's sites, up to 1.3 times each one's mean length. The cell counts as its phase while it keeps most of the ideal framework's bonds, gains few others, and keeps roughly its shape, so it may be tilted, distorted, or rebuilt around a dopant.", "known_errors": ["Against measurements, where the first method is judged by marks that were set beforehand. In these checks alone, a cell with any polar distortion counts as having a 1/ε of 0, since none of the measured crystals is ferroelectric.", "1/ε of titanates and KTaO₃ at room temperature, in r²SCAN+rVV10, PBEsol and the LDA: 5 values are off by a mean 46%, 61% and 32%, or with signs −43%, −61% and −12% (mark 20%). That misses. Scored again afterwards, with each polar cell's own permittivity: 5 values are off by a mean 36%, 42% and 32%, or with signs −33%, −41% and −12%.", "1/ε of rutile, titanates and BaZrO₃ under 50 K, in r²SCAN+rVV10, PBEsol and the LDA: 6 values are off by a mean 32%, 49% and 31%, or with signs −27%, −49% and −2.7% (mark 20%). That misses.", "1/ε between undoped oxides or their axes, in r²SCAN+rVV10, PBEsol and the LDA: 20 changes are off by 23%, 24% and 26% of their mean size (mark 50%); the sign is right in 20, 20 and 20 of 20 (mark 80%). That passes. Scored again afterwards, with each polar cell's own permittivity: 20 changes are off by 24%, 26% and 26% of their mean size; the sign is right in 20, 19 and 20 of 20.", "Whether a crystal, alloy or strained film is ferroelectric when cold, in r²SCAN+rVV10, PBEsol and the LDA: it's right in 17, 15 and 17 of 19 (mark 80%). That passes.", "Anatase's soft mode under strain, with no measurement on strained rutile, in r²SCAN+rVV10, PBEsol and the LDA: 3 changes are off by 113%, 121% and 62% of their mean size (mark 50%); the sign is right in 3, 3 and 3 of 3 (mark 100%). That misses.", "SrTiO₃'s permittivity between ±1 MV/cm at room temperature, from a fit that is probably extrapolated, and which of two directions in rutile a field lowers more, in r²SCAN+rVV10, PBEsol and the LDA: 1 value is off by 39%, 54% and 17%, or with signs 39%, 54% and 17% (mark 30%); the sign is right in 1, 1 and 1 of 1 (mark 100%). That misses.", "Undoped oxides' soft modes at room temperature, in r²SCAN+rVV10, PBEsol and the LDA: 11 values are off by a mean 17%, 27% and 15%, or with signs −14%, −27% and −9% (mark 15%). That misses.", "Lattice constants from rutile to RuO₂, IrO₂ and SnO₂, in r²SCAN+rVV10, PBEsol and the LDA: 6 changes are off by 10%, 17% and 16% of their mean size (mark 20%); the sign is right in 6, 6 and 6 of 6 (mark 100%). That passes.", "Undoped oxides' lattice constants at room temperature, in r²SCAN+rVV10, PBEsol and the LDA: 12 values are off by a mean 0.2%, 0.3% and 1.2%, or with signs −0.2%, −0.3% and −1.2% (mark 0.5%). That passes.", "Undoped oxides' optical permittivity, which for the first method is PBEsol's on its structure, in r²SCAN+rVV10, PBEsol and the LDA: 7 values are off by a mean 15%, 16% and 15%, or with signs 15%, 16% and 15% (mark 10%). That misses.", "Undoped oxides' gaps, mostly optical ones, in HSE06, the dielectric-dependent hybrid, r²SCAN+rVV10, PBEsol and the LDA: 18 values are off by a mean 8%, 6%, 29%, 42% and 40%, or with signs −2.6%, 3.0%, −29%, −42% and −40% (mark 10%); 11 changes are off by 38%, 20%, 38%, 48% and 43% of their mean size (mark 50%); the sign is right in 10, 11, 10, 9 and 10 of 11 (mark 80%). That passes.", "Undoped SrTiO₃ is slightly ferroelectric here in r²SCAN+rVV10 and PBEsol, but not in the LDA, so a change that undoes this can raise its permittivity. The real crystal isn't polar even when cold, because of its ions' quantum motion, which is left out here.", "A ferroelectric cell's permittivity is that of one frozen domain. So a dopant or strain that makes it more polar can lower it here, and yet raise it at room temperature, by bringing the Curie point nearer. No such permittivity has a check against measurements.", "A finer k-mesh moved a soft mode's force constant by up to 0.1 eV/Å² in rutile, anatase and SrTiO₃, which is about 3% of a permittivity of 100, and 30% of one of 1,000. Equivalent axes can differ by as much. Four cases were repeated whole on finer meshes, which moved their gaps by under 1%.", "In the first 63 repeats in Quantum ESPRESSO, with other potentials, PBEsol's 1/ε differed by a median 3%. Soft crystals differed more: KTaO₃'s permittivity was about 330 here and 2,500 there, and BaO's 109 and 75.", "The learned potential slightly favours polar forms. Of the first 135 cells that were searched again from another seed, two ended lower, by 1 and 4 meV per formula unit. "], "doubts": ["Some of these results are doubtful; see the notes after them."], "static_permittivity_normal_to_the_film": {"r²SCAN+rVV10": 147, "PBEsol": 121, "LDA": 261}, "static_permittivity_along_a_b_c": {"r²SCAN+rVV10": [184, 151, 99.4], "PBEsol": [128, 117, 112], "LDA": [377, 377, 138]}, "mean_static_permittivity": {"r²SCAN+rVV10": 145, "PBEsol": 119, "LDA": 298}, "principal_static_permittivities": {"r²SCAN+rVV10": [71.1, 143, 219], "PBEsol": [81.2, 121, 155], "LDA": [135, 264, 493]}, "optical_permittivity_along_a_b_c": {"PBEsol on the r²SCAN+rVV10 structure": [6.08, 6.05, 5.85], "PBEsol": [6.02, 5.98, 5.87], "LDA": [6.24, 6.24, 5.92]}, "normal to the film": {"static_permittivity's_numerical_range": {"r²SCAN+rVV10": [136, 160], "PBEsol": [115, 128], "LDA": [236, 293]}, "permittivity_between_fields_of_±1_MV_per_cm": {"r²SCAN+rVV10": 257, "PBEsol": 288, "LDA": 233}, "polarisation_gained_in_each_field_uC_per_cm2": {"r²SCAN+rVV10": [22.01, 23.25], "PBEsol": [25.01, 25.73], "LDA": [12.24, 28.8]}, "energy_stored_in_each_field_J_per_cm3": {"r²SCAN+rVV10": [6.07, 6.87], "PBEsol": [4.69, 5.56], "LDA": [5.06, 7.3]}}, "soft_mode_along_a_b_c_per_cm": {"r²SCAN+rVV10": [25, 77, 55], "PBEsol": [99, 99, 46], "LDA": [72, 72, 29]}, "its_share_of_the_ions'_permittivity": {"r²SCAN+rVV10": [0.11, 0.13, 0.11], "PBEsol": [0.18, 0.13, 0.32], "LDA": [0.6, 0.6, 0.49]}, "the_cell's_lowest_and_highest_optical_vibration_per_cm": {"PBEsol": [35, 806]}, "gap_eV": {"r²SCAN+rVV10": 2.53, "PBEsol": 2.22, "LDA": 2.0, "HSE06": 3.65, "dielectric-dependent hybrid": 3.64}, "dielectric-dependent_hybrid's_share_of_exact_exchange": 0.167, "space_group": {"r²SCAN+rVV10": "P1, with a polar distortion", "PBEsol": "P1, with a polar distortion", "LDA": "Cc, with a polar distortion"}, "a_b_c_A": {"r²SCAN+rVV10": [3.91, 3.913, 3.961], "PBEsol": [3.903, 3.905, 3.951], "LDA": [3.864, 3.865, 3.919]}, "angles_deg": {"r²SCAN+rVV10": [90.0, 90.0, 91.5], "PBEsol": [90.0, 90.0, 91.4], "LDA": [89.9, 89.9, 91.6]}, "volume_per_formula_unit_A3": {"r²SCAN+rVV10": 60.58, "PBEsol": 60.21, "LDA": 58.51}, "mean_polar_shift_of_Ti_along_a_b_c_A": {"r²SCAN+rVV10": [-0.058, 0.061, -0.096], "PBEsol": [-0.07, 0.072, -0.094], "LDA": [0.022, 0.024, -0.093]}, "polarisation_of_the_ions'_shifts_by_formal_charges_uC_per_cm2": {"r²SCAN+rVV10": 18.9, "PBEsol": 20.8, "LDA": 15.2}, "mean_angle_at_the_anions_that_join_octahedra_deg": {"r²SCAN+rVV10": 171.7, "PBEsol": 169.8, "LDA": 169.5}, "as_a_film": {"normal_along_a_b_c": [0.71, 0.71, 0.0], "electrode's_a_A": {"r²SCAN+rVV10": [3.961], "PBEsol": [3.951], "LDA": [3.919]}, "strain_of_a_that_sets_the_plane_percent": {"r²SCAN+rVV10": [1.63], "PBEsol": [1.5], "LDA": [1.7]}, "mean_stress_in_the_plane_GPa": {"r²SCAN+rVV10": 4.9, "PBEsol": 4.2, "LDA": 5.3}, "energy_over_the_stress-free_cell_meV_per_formula_unit": {"r²SCAN+rVV10": 30.5, "PBEsol": 23.4, "LDA": 33.2}}, "what_explains_them_in_r²SCAN+rVV10": {"by_element": {"Sr": {"mean_bond_A": 2.758, "shortest_bond_A": 2.619, "coordination": 11.5, "largest_shift_A": 0.1, "mean_PBEsol_born_charge_along_a_b_c_e": [2.53, 2.54, 2.58]}, "Ti": {"mean_bond_A": 1.951, "shortest_bond_A": 1.881, "coordination": 5.7, "largest_shift_A": 0.13, "mean_PBEsol_born_charge_along_a_b_c_e": [6.9, 6.86, 6.45]}, "O": {"largest_shift_A": 0.14, "mean_PBEsol_born_charge_along_a_b_c_e": [-3.15, -3.13, -3.01]}}, "framework's_bonds": {"ideal": 24, "lost": 0, "new": 0}, "valence_edge": {"over_the_mean_potential_at_the_oxygen_cores_eV": 122.17, "elements'_shares": {"O": 0.98}}, "conduction_edge": {"over_the_mean_potential_at_the_oxygen_cores_eV": 124.7, "elements'_shares": {"Ti": 0.92, "O": 0.05}}}, "changes": {"from": "perovskite SrTiO₃, as a (110) film at 0% biaxial strain", "1000 over the static permittivity normal to the film": {"r²SCAN+rVV10": 4.7, "PBEsol": 3.9, "LDA": 2.7, "methods_agree_on_the_sign": "yes", "note": "In r²SCAN+rVV10 this change is only an estimate, since a direction in the cell that it's compared with is too flat to resolve. With a force constant of 0.02 eV/Å² there, 1000 over that cell's permittivity is 2.1, but it could be from 0 to 2.9."}, "1000 over the mean static permittivity": {"r²SCAN+rVV10": 5.3, "PBEsol": 5.1, "LDA": 3.2, "methods_agree_on_the_sign": "yes", "note": "In r²SCAN+rVV10 this change is only an estimate, since a direction in the cell that it's compared with is too flat to resolve. With a force constant of 0.02 eV/Å² there, 1000 over that cell's permittivity is 1.6, but it could be from 0 to 2.5."}, "the permittivity between fields of ±1 MV/cm normal to the film": {"r²SCAN+rVV10": -23.0, "PBEsol": -22.0, "LDA": -4.0, "methods_agree_on_the_sign": "too close to tell"}, "the gap, in eV": {"r²SCAN+rVV10": 0.14, "PBEsol": 0.11, "LDA": 0.03, "HSE06": 0.14, "dielectric-dependent hybrid": 0.21, "methods_agree_on_the_sign": "yes"}}, "r²SCAN+rVV10_structure": {"cell_A": [[3.91, -0.049, -3.96], [3.91, -0.049, 3.962], [0.102, -7.824, -0.002]], "fractional_positions": {"Sr": "0.0013 0.9912 0.4966; 0.0020 0.9921 0.9962; 0.5020 0.4921 0.4962; 0.5013 0.4912 0.9966", "Ti": "0.0031 0.4872 0.7454; 0.0033 0.4877 0.2448; 0.5033 0.9877 0.7448; 0.5031 0.9872 0.2454", "O": "0.9811 0.4915 0.5030; 0.0168 0.5221 0.0028; 0.2518 0.2616 0.7513; 0.5168 0.0221 0.5028; 0.2431 0.2529 0.2535; 0.4811 0.9915 0.0030; 0.2443 0.7613 0.7366; 0.2530 0.7523 0.2697; 0.7530 0.2523 0.7697; 0.7431 0.7529 0.7535; 0.7443 0.2613 0.2366; 0.7518 0.7616 0.2513"}}, "notes_on_the_results": {"doubts": ["In r²SCAN+rVV10, PBEsol and the LDA a field of 1 MV/cm seems to switch the cell to another polarisation or form, so the permittivity between the fields includes that jump, and may not be reversible.", "In r²SCAN+rVV10, PBEsol and the LDA the cell is polar, so its permittivity may be a frozen ferroelectric's, and far from that at room temperature.", "In r²SCAN+rVV10 a vibration is so flat that the space group, and the directions of any tilts or polarisation, aren't settled."]}, "run_times": ["a search with the learned potential PET-MAD, 3 runs (20 atoms): 86 to 157 s each on 16 vCPUs (AMD EPYC, Intel Xeon).", "PBEsol relaxation in VASP, 9 runs (20 atoms): 125 to 847 s each on 16 vCPUs (AMD EPYC, Intel Xeon).", "PBEsol forces on displaced atoms in VASP, 6 runs (20 atoms): 784 to 1,289 s each on 16 vCPUs (AMD EPYC, Intel Xeon).", "r²SCAN+rVV10 relaxation in VASP, 4 runs (20 atoms): 293 to 2,019 s each on 16 vCPUs (AMD EPYC).", "PBEsol permittivity and Born charges by perturbation theory in VASP, 3 runs (20 atoms): 527 to 1,308 s each on 16 vCPUs (AMD EPYC, Intel Xeon).", "r²SCAN+rVV10 forces on displaced atoms in VASP, 7 runs (20 atoms): 593 to 840 s each on 16 vCPUs (AMD EPYC, Intel Xeon).", "r²SCAN+rVV10 relaxation under constant forces in VASP, 5 runs (20 atoms): 1,079 to 1,428 s each on 16 vCPUs (AMD EPYC).", "PBEsol relaxation under constant forces in VASP, 2 runs (20 atoms): 463 to 745 s each on 16 vCPUs (AMD EPYC, Intel Xeon).", "LDA relaxation in VASP, 3 runs (20 atoms): 856 to 1,050 s each on 16 vCPUs (AMD EPYC, Intel Xeon).", "LDA forces on displaced atoms in VASP, 4 runs (20 atoms): 135 to 967 s each on 16 vCPUs (AMD EPYC).", "LDA permittivity and Born charges by perturbation theory in VASP (20 atoms): 686 s on 16 vCPUs (AMD EPYC).", "LDA relaxation under constant forces in VASP, 2 runs (20 atoms): 447 to 1,092 s each on 16 vCPUs (AMD EPYC).", "r²SCAN+rVV10 levels on a fine mesh in VASP (20 atoms): 236 s on 16 vCPUs (Intel Xeon).", "PBEsol levels on a fine mesh in VASP, 3 runs (20 atoms): 149 to 176 s each on 16 vCPUs (AMD EPYC, Intel Xeon).", "LDA levels on a fine mesh in VASP (20 atoms): 200 s on 16 vCPUs (AMD EPYC).", "HSE06 single point in VASP, 2 runs (20 atoms): 371 to 398 s each on 32 vCPUs (AMD EPYC).", "dielectric-dependent hybrid single point in VASP (20 atoms): 274 s on 32 vCPUs (Intel Xeon)."]}